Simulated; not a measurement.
{"formula": "Tl3MnCr3Se8", "space_group": "R-3m", "property": "orbital make-up of the electronic states", "method": {"name": "r²SCAN, with Löwdin's projections of the states", "program": "our DFT code", "known_error": "In our tests on 61 crystals, our DFT code and VASP agreed within 0.05 eV on a centre and 1 point on a share nine times in ten, but another choice of orbitals often changes a share by 10 to 60% of itself, and typically moves a centre by 0.1 eV, or by 0.3 for an early metal's d and 0.7 for a metal's p."}, "notes": ["Our DFT code projects the states on free atoms' orbitals, made orthogonal by Löwdin's method, and our own script averages over energy, so counts and shares are approximate.", "A shell's centre is the mean energy of the middle 80% of its filled states, over all its element's atoms, and its marks are the means around their 10% and 90% points. Its count includes its share of the bonds, so a formally empty shell has one too.", "Energies are from the Fermi level, and states are counted down to −12 eV, or −17 for Tl 6s, Tl 6p, Cr 3d and Se 4p. A shell may have gaps between its marks, so its centre is a mean and needn't be a level. Weight in a distant band can pull a mark far out, and the centre too.", "Densities of states are of both spins, and are converged to about 5%, except beside narrow peaks and in dips. Those at the Fermi level are averaged over about 0.1 eV, so beside a steep edge they take in its tail.", "The rest of the states lies in shells that aren't named, such as most elements' outer s, or in no orbital, as between the atoms. Most metals' empty p shells aren't projected on, so their neighbours' counts and shares take in part of that weight.", "These states are calculated without spin–orbit coupling, which would split Se 4p and Tl 6p.", "The remaining notes are on the crystal's structure and ground state.", "Without a U, r²SCAN can turn an insulating sulfide or selenide with moments into a metal, as r²SCAN did GaV₄S₈ in our tests, though most such metals had no gap in HSE06 either.", "r²SCAN can give a metal moments that are too large, or that the real one lacks, and can choose the wrong order."], "structure": {"cell": {"a": 7.481, "c": 22.79}, "sites": [["Tl", "9d", 0.5, 0, 0.5], ["Mn", "3a", 0, 0, 0], ["Cr", "9e", 0.5, 0, 0], ["Se", "6c", 0, 0, 0.2737], ["Se", "18h", 0.1668, 0.8332, 0.0595]], "relaxed_in": "r²SCAN", "starting_structure": "a calculated one from the Alexandria database"}, "values": {"filled_shells": {"Tl 6s": {"electrons_per_atom": 1.8, "centre_eV": -5.25, "lower_mark_eV": -6.9, "upper_mark_eV": -1.7}, "Tl 6p": {"electrons_per_atom": 1.0, "centre_eV": null, "lower_mark_eV": null, "upper_mark_eV": -1.5}, "Mn 3d": {"electrons_per_atom": 5.3, "centre_eV": -3.6, "lower_mark_eV": -4.6, "upper_mark_eV": -2.1}, "Cr 3d": {"electrons_per_atom": 4.7, "centre_eV": -2.3, "lower_mark_eV": -4.7, "upper_mark_eV": -1.1}, "Se 4p": {"electrons_per_atom": 4.6, "centre_eV": -2.9, "lower_mark_eV": -5.0, "upper_mark_eV": -1.0}}, "states_at_the_fermi_level_per_eV_per_atom": 0.14, "mean_states_per_eV_per_atom_in_ranges_from_the_fermi_level": {"−1.5 to 0 eV": 0.5, "−0.3 to 0 eV": 0.21, "0 to 0.3 eV": 0.14, "0 to 1.5 eV": 0.29}, "shares_at_the_fermi_level_percent": {"Se 4p": 64, "Mn 3d": 13, "Cr 3d": 7, "Tl 6p": 6, "Tl 6s": 6, "the rest": 4}, "states_at_the_fermi_level_per_eV_per_atom_of_its_element": {"Tl 6s": 0.043, "Tl 6p": 0.046, "Mn 3d": 0.28, "Cr 3d": 0.048, "Se 4p": 0.17}}, "ground_state": {"method": "r²SCAN", "program": "our DFT code", "energy_above_hull_meV_per_atom": 4, "magnetic_order": "ferromagnetic"}, "notes_on_the_results": {"notes": ["Part of Tl 6p lies far down, among the s bands, which pull its lower mark down to −13.2 eV, and can pull its centre too, which comes out at −5.43 eV, so neither is given as a value.", "Within 1.5 eV of the Fermi level the density of states, per eV and atom and averaged over about 0.1 eV, is highest (1.08) at the lower end of that range. Within 1.5 eV of the Fermi level it is lowest (0.13) at +0.25 eV."]}, "run_times": {"this_property": ["Our DFT code, r²SCAN single point with density of states (15 atoms, 6×6×6 k-mesh, 11×11×11 k-mesh for the density of states, spin-polarised): 51 s on 16 vCPUs (AMD EPYC)."]}}